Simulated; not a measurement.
{"formula": "Ga2SbAs", "space_group": "P-4m2", "property": "vacancy", "of": {"defect": "As vacancy", "charge": 0}, "method": {"name": "r²SCAN+rVV10 supercell, relaxed in a fixed cell", "program": "dft", "known_error": "In 25 pure metals the vacancy's energy was 0.3 eV from the measured one on average and up to 1.1 eV off, and five vacancies other than O's in compounds with a gap were 0.2 to 1.1 eV too low; no alloy or metallic compound was checked, and of magnetic compounds only two oxides, whose O vacancies were 0.3 and 0.9 eV too high."}, "notes": ["It is in a supercell of 64 atoms that repeats every 11.8 Å.", "In the compound the chemical potential of As is at most its element's, and wherever it is lower, the vacancy costs less by as much.", "Only the neutral defect was calculated, though in a crystal with a gap a charged one may cost less.", "The values leave out spin–orbit coupling.", "The remaining notes are on the crystal's structure and ground state.", "The ground state's two gaps alone don't show whether spin–orbit coupling has inverted the bands.", "With spin–orbit coupling a gap in r²SCAN+rVV10 is usually too narrow, unless the bands are inverted, so it needn't be nearer the real one than the gap without."], "caution": "Some of these results are doubtful; see the notes after them.", "structure": {"cell": {"a": 4.157, "c": 5.88}, "sites": [["Ga", "2g", 0, 0.5, 0.2672], ["Sb", "1a", 0, 0, 0], ["As", "1c", 0.5, 0.5, 0.5]], "relaxed_in": "r²SCAN+rVV10", "starting_structure": "an ordered model of a disordered alloy, made by putting other elements into a structure from the Materials Project or the Crystallography Open Database and relaxing it with the learned potential PET-OMat"}, "values": {"formation_energy_with_its_atom_put_in_its_element_eV": 3.4, "the_same_with_no_atom_moved_eV": 3.81, "element_as": "grey As (space group R-3m)", "change_of_net_moment_muB": null}, "ground_state": {"method": "r²SCAN+rVV10", "program": "dft", "energy_above_hull_meV_per_atom": 35, "magnetic_order": "none"}, "notes_on_the_results": {"notes": ["In the unrelaxed cell, electrons or holes crowd the bands, for which our own rough estimate has taken 0.15 eV off. Without such corrections, relaxing gains 0.56 eV.", "Relaxing moves the nearest atoms: 4 Ga by between 0.86 Å inwards and 0.56 Å outwards. The distances that shorten by 0.4 Å or more, to under 3.6 Å, are 2 Ga–Ga from 4.02 to 2.85 Å.", "It has no moment in this cell, where both spins share an odd number of electrons equally, though a lone vacancy would have at least one unpaired. The crystal's gap in r²SCAN+rVV10 is 0.30 eV, and the vacancy leaves 1.0 electrons in it, about 0.1 eV above the valence band (from 0.0 to 0.4 eV in this cell), and 1.0 empty states in it, about 0.1 eV above the valence band (from 0.0 to 0.4 eV in this cell).", "A learned potential (PET-OMat) gave DFT its first guess. It also pushed the atoms around this vacancy to look for other minima, and the lowest that it reached in that way led DFT to the form that counts. Such a search can miss a still lower one. Also relaxed: the same site from its first guess, 0.21 eV higher (its largest move is Ga's 0.37 Å, its shortest new contact is Ga–Ga at 3.41 Å and its highest filled level lies about 0.1 eV above the valence band).", "The remaining notes are on the crystal's structure and ground state.", "In r²SCAN+rVV10, a gap as narrow as this crystal's is often half the real one, or less."]}, "run_times": {"this_property": ["The learned potential PET-OMat, relaxations of a supercell with a vacancy (63 atoms, 1 defect position): 44 s on 16 vCPUs (AMD EPYC).", "r²SCAN+rVV10 relaxation in a fixed cell, 6 runs (2×2×2 k-mesh): from 35 s (63 atoms, 5 steps) to 85 s (63 atoms, spin-polarised, 5 steps) on 16 vCPUs (AMD EPYC), summing to 5.4 min.", "r²SCAN+rVV10 single point, 8 runs (63 atoms): from 25 s (2×2×2 k-mesh) to 2.3 min (45 k-points) on 16 vCPUs (AMD EPYC), summing to 7.3 min.", "r²SCAN+rVV10 single point, 2 runs (4 atoms): 6 s (128 k-points) and 10 s (720 k-points) on 4 vCPUs (AMD EPYC).", "Together these used 3.6 vCPU-hours.", "Its runs, timed or not, include those on the perfect crystal, but not any shared ones behind its element's energy."]}}